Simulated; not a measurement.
{"formula": "Mg2GeSiN4", "space_group": "Pmn2_1", "property": "point defect", "of": {"defect": "Mn on Mg's site"}, "method": {"name": "r²SCAN supercell at one k-point, searched from several starting structures in PBEsol, relaxed in VASP, given its energies by single points in our DFT code, corrected for its size, and set against HSE06's band edges", "program": "VASP 6.6.1 for the supercells' structures, with our DFT code for their energies, our DFT code for the band edges and the permittivity, and pydefect 0.10.1 for the correction", "known_error": "Twenty-nine levels of Ti to Cu, nearly all in tetrahedral semiconductors, were 0.2 eV from measured ones on average, but both in gaps of over 3.5 eV were 0.8 too high; formation energies were 0.5 eV off for Schottky and Frenkel pairs, nearly all in halides, and a like calculation of neutral oxygen vacancies was 0.8 eV off. All those tests but the oxygen vacancies' had VASP's energies for the supercells, and not our DFT code's. The cells weren't relaxed again in our DFT code, which would usually change the energies only slightly. A capture's relaxation and emission peak are more sensitive to that."}, "notes": ["Charges from +3 to −1 were calculated, in a supercell of 64 atoms whose images lie 9.8 Å apart. There, at one mean-value k-point, away from Γ, VASP relaxed 28 defect structures with PBEsol, and then, with r²SCAN, the best at each charge that the defect held. A relaxation stops, often at its first step in the second functional, once it is predicted to gain under 4 meV more in the first or 8 meV in the second, and that gain is counted. One that runs out of steps may have up to 50 meV left. The size correction (after Kumagai and Oba) uses a static permittivity of 7.2 to 9.1 by axis.", "Where Mn has a partly filled d or f shell, its levels are less sure, since r²SCAN misplaces such a shell.", "The remaining notes are on the crystal's structure and ground state.", "The gap in r²SCAN is typically 20 to 30% too narrow, by our tests."], "caution": "Some of these results are doubtful; see the notes after them.", "values": {"host_band_gap_eV": 3.97, "stable_charges": [2, 1, 0], "transition_levels": [{"charges": "+2/+1", "above_valence_band_eV": 0.66, "below_conduction_band_eV": 3.31}, {"charges": "+1/0", "above_valence_band_eV": 1.36, "below_conduction_band_eV": 2.61}], "formation_energy_with_fermi_level_at_valence_band_top_eV": {"+3": -0.63, "+2": -1.02, "+1": -0.36, "0": 1.0, "-1": 5.62}, "formation_energy_with_fermi_level_in_mid_gap_eV": 1.0, "growth_for_these_energies": {"favours_the_defect": "most", "chemical_potentials_from_elements_at_0_K_eV": {"Mn": -0.48, "Mg": -0.88}, "in_equilibrium_with": ["the phases into which the crystal would decompose, in its place", "elemental Ge", "N₂ gas at 1000 K and 1 bar", "solid MgGeN₂ from the Materials Project", "solid MgMnN₂ from the Materials Project"]}, "unpaired_electrons": {"+2": 3, "+1": 4, "0": 5}, "capture_of_a_carrier": {"charge_before": 1, "captures": "electron", "zero_phonon_line_eV": 2.61, "relaxation_energy_eV": 0.67, "mean_phonon_energy_meV": 82, "huang_rhys_factor": null, "classical_barrier_to_nonradiative_capture_eV": null, "emission_peak_if_radiative_eV": 1.93, "emission_width_at_300_K_eV": 0.58}}, "structure": {"cell": {"a": 6.137, "b": 5.701, "c": 5.083}, "sites": [["Mg", "4b", 0.2497, 0.1688, 0], ["Ge", "2a", 0, 0.3494, 0.4904], ["Si", "2a", 0, 0.657, 0.99], ["N", "2a", 0, 0.377, 0.1261], ["N", "2a", 0, 0.6393, 0.6487], ["N", "4b", 0.2395, 0.8121, 0.0858]], "relaxed_in": "r²SCAN", "starting_structure": "a calculated one from the Alexandria database"}, "ground_state": {"method": "r²SCAN", "program": "our DFT code", "energy_above_hull_meV_per_atom": 55, "magnetic_order": "none"}, "notes_on_the_results": {"notes": ["Aligned by the mean electrostatic potential, HSE06's valence-band top lies 0.70 eV below r²SCAN's, and its conduction-band bottom 0.18 eV above r²SCAN's, whose gap is 3.09 eV with the supercell's settings. Unless it is said below, a deep level stays put while those edges move, so its depth changes by that edge's shift.", "The formation energies and levels are from single points in our DFT code with r²SCAN, at the same k-point, on the structures that VASP relaxed: the perfect cell's and the defect's at charges of +3, +2, +1, 0 and −1. The elements' energies are our DFT code's too, as the chemical potentials are. The structures, the spins, the orbitals that decide which states count and the relaxation that follows a capture are VASP's. So are r²SCAN's own gap and band edges above.", "At a charge of +2, with three unpaired electrons and 90% of the atoms' spin on one Mn, it has 4 N at 1.90 to 1.97 Å, where Mg had 4 N at 2.03 to 2.11 Å. At a charge of +1, with four unpaired electrons and 91% of the atoms' spin on one Mn, it has 4 N at 1.91 to 2.09 Å, where Mg had 4 N at 2.03 to 2.11 Å. At a charge of 0, with five unpaired electrons and 95% of the atoms' spin on one Mn, it has 4 N at 2.06 to 2.12 Å, where Mg had 4 N at 2.03 to 2.11 Å.", "These energies put the crystal 55 meV per atom above its competing phases of other formulas, so it is taken as level with them, which narrows the chemical potentials' range or fixes them.", "At a charge of +1 the defect can capture an electron from the conduction-band bottom, which frees 2.61 eV. The atoms then move, by 1.2 amu^½ Å in mass-weighted distance, and give 0.67 eV to phonons, so the emission peaks at 1.93 eV. Of that relaxation, 0.22 eV is the correction for the cell's size, mostly for the ions' polarisation beyond it. The motion and its forces are only those within the cell. By the forces that set off that motion, the phonons' mean energy is 82 meV. That makes the band 0.55 eV wide at half its height in the cold, and 0.58 eV at 300 K. The classical barrier to capture and the Huang–Rhys factor are too sensitive to the small forces that were left on the initial structure to be given. Any error in HSE06's gap passes into these energies. Stiff modes rule the phonons' mean energy, so a Huang–Rhys factor made from it would be a lower bound. This isn't the light of a transition within Mn's own d or f shells, which wasn't calculated. In our tests in GaN, this method's emission peaks were 0.15 to 0.9 eV too low.", "N₂ is taken as no richer than at 1000 K and 1 bar, and all else is at 0 K. With the Fermi level less than 0.51 eV above the valence-band top its energy is below zero, so it would form until it had pushed the Fermi level back. No growth is in equilibrium with so unstable a crystal. Its own atoms' chemical potentials are on average 0.05 eV higher than those that are used, and one element's may be many times that, which would shift the formation energies, but not the levels.", "At a charge of +3 and −1, where it isn't stable, the last carriers may be the band's own, which only so small a cell holds near the defect. The size correction reaches 2.2 eV, so the energy at a charge of +3 is less sure. The level (+2/+1) lies inside r²SCAN's own valence band, and would leave the gap if it moved with that edge to HSE06's. Only the nearest neighbours are listed, so longer bonds may be left out. HSE06 often makes so wide a gap too narrow, by a few tenths of an eV or, in the widest, by over 2 eV, so levels may lie further from one edge or both than is given, and one just inside the true gap may be missed. The edges' error also passes into the formation energies of charged states, and of those with a shallow or localised carrier."]}, "run_times": {"this_property": ["Our DFT code, r²SCAN single point, 7 runs: from 10 s (16 atoms, 54 k-points) to 34 s (64 atoms, 1 k-point, spin-polarised, charged cell) on 4 vCPUs (Intel Xeon), summing to 2.8 min.", "Our DFT code, HSE06 single point (16 atoms, 36 k-points): 36 s on 16 vCPUs (Intel Xeon).", "Our DFT code, r²SCAN single point with band energies (16 atoms, 108 k-points, bands at 4 k-points): 10 s on 4 vCPUs (AMD EPYC 9R45).", "Our DFT code, r²SCAN DFPT Γ-point phonons, permittivity and Born charges with their ground state (16 atoms, 54 k-points, further k-points of its own for the field's response): 78 s on 4 vCPUs (AMD EPYC 9R45).", "pydefect, finite-size charge corrections, 29 runs: 2 to 3 s each on 4 vCPUs (AMD EPYC), summing to 72 s.", "Its runs, timed or not, include those on the perfect crystal, and any on an element, but not those behind its hull of competing phases."]}}